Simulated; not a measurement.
{"formula": "VP2O7", "space_group": "C2/c", "property": "infrared spectrum", "method": {"name": "r²SCAN+U (U = 1 eV on V), from the harmonic vibrations at Γ and the Born charges, with those charges from Berry phases, and with the electronic permittivity in HSE06", "program": "dft", "known_error": "In our tests of r²SCAN on 200 measured infrared and Raman lines of 41 crystals, half of the frequencies were within 1.6% and nine in ten within 7%, soft ones worst, but no intensity was compared with a measurement; none of those tests was on a magnet."}, "notes": ["In our tests HSE06's electronic permittivity was 5% below the measured one in MnO, and 7 to 25% below PBEsol+U's in four oxides.", "By symmetry, the optical modes are 14Ag + 16Bg, seen in Raman spectra alone; and 13Au + 14Bu, seen in infrared spectra alone.", "Only a few kinds of bond are examined in naming a mode's motion, so it may also stretch others.", "The lines are at their harmonic, transverse frequencies. Stability away from Γ wasn't calculated. Intensities are areas, averaged over directions and for a mole of the formula as it's written. A relative one has the largest as 100, and is null where symmetry forbids the line. Brackets give the direction of the field that is absorbed. Only the main shares of the kinetic energy are given.", "The remaining notes are on the crystal's structure and ground state.", "A real form can lie above another if it is made at high pressure or temperature. DFT can also misrank two forms, as r²SCAN puts rutile above anatase, and hcp Co above bcc.", "r²SCAN+U can choose the wrong magnetic order, or give one to a crystal that really has none.", "A U can give moments to a compound with one d electron that really has none, as it does the metal SrVO₃, and VO₂, whose ions really pair."], "caution": "The crystal's structure or ground state is in some doubt; see the notes after the results.", "structure": {"cell": {"a": 15.099, "b": 4.168, "c": 9.561, "beta": 126.42}, "sites": [["V", "4e", 0, 0.2549, 0.25], ["P", "8f", 0.1707, 0.0047, 0.1514], ["O", "4e", 0, 0.6366, 0.25], ["O", "8f", 0.0884, 0.1685, 0.1635], ["O", "8f", 0.1339, 0.1552, 0.4857], ["O", "8f", 0.2362, 0.2463, 0.8073]], "relaxed_in": "r²SCAN+U (U = 1 eV on V)", "starting_structure": "a measured one from the Crystallography Open Database"}, "values": {"infrared_active_lines": 27, "strongest_line_cm-1": 1241, "its_intensity_km_per_mol": 1998, "total_intensity_km_per_mol": 8734, "highest_polar_longitudinal_frequency_cm-1": 1366, "lines": [{"frequency_cm-1": 91, "symmetry": "Bg", "relative_intensity": null, "raman_active": true, "kinetic_energy": "O 55%, V 25%, P 20%"}, {"frequency_cm-1": 98, "symmetry": "Ag", "relative_intensity": null, "raman_active": true, "kinetic_energy": "O 62%, P 34%"}, {"frequency_cm-1": 131, "symmetry": "Bg", "relative_intensity": null, "raman_active": true, "kinetic_energy": "O 53%, P 26%, V 20%"}, {"frequency_cm-1": 139, "symmetry": "Ag", "relative_intensity": null, "raman_active": true, "kinetic_energy": "O 65%, V 22%"}, {"frequency_cm-1": 181, "symmetry": "Au (∥ b)", "relative_intensity": 0, "raman_active": false, "kinetic_energy": "O 80%"}, {"frequency_cm-1": 188, "symmetry": "Bu (⊥ b)", "relative_intensity": 0, "raman_active": false, "kinetic_energy": "O 89%"}, {"frequency_cm-1": 191, "symmetry": "Bg", "relative_intensity": null, "raman_active": true, "kinetic_energy": "O 84%"}, {"frequency_cm-1": 195, "symmetry": "Ag", "relative_intensity": null, "raman_active": true, "kinetic_energy": "O 86%"}, {"frequency_cm-1": 215, "symmetry": "Au (∥ b)", "relative_intensity": 0, "raman_active": false, "kinetic_energy": "O 67%, P 20%"}, {"frequency_cm-1": 215, "symmetry": "Ag", "relative_intensity": null, "raman_active": true, "kinetic_energy": "O 62%, V 32%"}, {"frequency_cm-1": 224, "symmetry": "Bg", "relative_intensity": null, "raman_active": true, "kinetic_energy": "O 81%"}, {"frequency_cm-1": 224, "symmetry": "Bu (⊥ b)", "relative_intensity": 0, "raman_active": false, "kinetic_energy": "O 88%"}, {"frequency_cm-1": 245, "symmetry": "Au (∥ b)", "relative_intensity": 0, "raman_active": false, "kinetic_energy": "O 79%, V 16%"}, {"frequency_cm-1": 257, "symmetry": "Bu (⊥ b)", "relative_intensity": 0, "raman_active": false, "kinetic_energy": "O 93%"}, {"frequency_cm-1": 262, "symmetry": "Bg", "relative_intensity": null, "raman_active": true, "kinetic_energy": "O 84%"}, {"frequency_cm-1": 267, "symmetry": "Bg", "relative_intensity": null, "raman_active": true, "kinetic_energy": "O 90%"}, {"frequency_cm-1": 280, "symmetry": "Au (∥ b)", "relative_intensity": 1, "raman_active": false, "kinetic_energy": "O 86%"}, {"frequency_cm-1": 286, "symmetry": "Bu (⊥ b)", "relative_intensity": 2, "raman_active": false, "kinetic_energy": "O 97%"}, {"frequency_cm-1": 297, "symmetry": "Ag", "relative_intensity": null, "raman_active": true, "kinetic_energy": "O 92%"}, {"frequency_cm-1": 315, "symmetry": "Bg", "relative_intensity": null, "raman_active": true, "kinetic_energy": "O 71%, V 21%"}, {"frequency_cm-1": 330, "symmetry": "Au (∥ b)", "relative_intensity": 0, "raman_active": false, "kinetic_energy": "O 86%"}, {"frequency_cm-1": 332, "symmetry": "Bu (⊥ b)", "relative_intensity": 6, "raman_active": false, "kinetic_energy": "O 79%"}, {"frequency_cm-1": 344, "symmetry": "Bg", "relative_intensity": null, "raman_active": true, "kinetic_energy": "O 50%, V 47%"}, {"frequency_cm-1": 358, "symmetry": "Bu (⊥ b)", "relative_intensity": 18, "raman_active": false, "kinetic_energy": "V 59%, O 35%"}, {"frequency_cm-1": 381, "symmetry": "Ag", "relative_intensity": null, "raman_active": true, "kinetic_energy": "O 76%, P 23%"}, {"frequency_cm-1": 390, "symmetry": "Bu (⊥ b)", "relative_intensity": 18, "raman_active": false, "kinetic_energy": "O 54%, V 45%"}, {"frequency_cm-1": 398, "symmetry": "Bg", "relative_intensity": null, "raman_active": true, "kinetic_energy": "O 64%, V 35%"}, {"frequency_cm-1": 430, "symmetry": "Bu (⊥ b)", "relative_intensity": 19, "raman_active": false, "kinetic_energy": "O 85%"}, {"frequency_cm-1": 452, "symmetry": "Ag", "relative_intensity": null, "raman_active": true, "kinetic_energy": "O 55%, P 45%"}, {"frequency_cm-1": 458, "symmetry": "Bg", "relative_intensity": null, "raman_active": true, "kinetic_energy": "O 92%"}, {"frequency_cm-1": 459, "symmetry": "Au (∥ b)", "relative_intensity": 35, "raman_active": false, "kinetic_energy": "O 54%, P 45%"}, {"frequency_cm-1": 494, "symmetry": "Ag", "relative_intensity": null, "raman_active": true, "kinetic_energy": "O 64%, P 36%"}, {"frequency_cm-1": 501, "symmetry": "Au (∥ b)", "relative_intensity": 0, "raman_active": false, "kinetic_energy": "O 65%, P 34%"}, {"frequency_cm-1": 541, "symmetry": "Au (∥ b)", "relative_intensity": 0, "raman_active": false, "kinetic_energy": "O 78%, P 21%"}, {"frequency_cm-1": 542, "symmetry": "Ag", "relative_intensity": null, "raman_active": true, "kinetic_energy": "O 87%"}, {"frequency_cm-1": 558, "symmetry": "Bu (⊥ b)", "relative_intensity": 2, "raman_active": false, "kinetic_energy": "O 68%, P 23%"}, {"frequency_cm-1": 577, "symmetry": "Bg", "relative_intensity": null, "raman_active": true, "kinetic_energy": "O 64%, P 23%"}, {"frequency_cm-1": 620, "symmetry": "Bu (⊥ b)", "relative_intensity": 6, "raman_active": false, "kinetic_energy": "O 51%, P 41%"}, {"frequency_cm-1": 629, "symmetry": "Bg", "relative_intensity": null, "raman_active": true, "kinetic_energy": "O 51%, P 39%"}, {"frequency_cm-1": 679, "symmetry": "Au (∥ b)", "relative_intensity": 0, "raman_active": false, "kinetic_energy": "O 55%, P 45%"}, {"frequency_cm-1": 690, "symmetry": "Ag", "relative_intensity": null, "raman_active": true, "kinetic_energy": "O 55%, P 45%"}, {"frequency_cm-1": 816, "symmetry": "Bu (⊥ b)", "relative_intensity": 9, "raman_active": false, "kinetic_energy": "P 61%, O 39%", "motion": "stretches P–O"}, {"frequency_cm-1": 836, "symmetry": "Bg", "relative_intensity": null, "raman_active": true, "kinetic_energy": "P 59%, O 41%", "motion": "stretches P–O"}, {"frequency_cm-1": 910, "symmetry": "Ag", "relative_intensity": null, "raman_active": true, "kinetic_energy": "O 86%", "motion": "stretches P–O"}, {"frequency_cm-1": 911, "symmetry": "Au (∥ b)", "relative_intensity": 49, "raman_active": false, "kinetic_energy": "O 86%", "motion": "stretches P–O"}, {"frequency_cm-1": 970, "symmetry": "Au (∥ b)", "relative_intensity": 37, "raman_active": false, "kinetic_energy": "O 77%, V 23%"}, {"frequency_cm-1": 970, "symmetry": "Ag", "relative_intensity": null, "raman_active": true, "kinetic_energy": "O 77%, V 23%"}, {"frequency_cm-1": 1039, "symmetry": "Bu (⊥ b)", "relative_intensity": 68, "raman_active": false, "kinetic_energy": "O 77%, P 22%", "motion": "stretches P–O"}, {"frequency_cm-1": 1050, "symmetry": "Bg", "relative_intensity": null, "raman_active": true, "kinetic_energy": "O 75%, P 24%", "motion": "stretches P–O"}, {"frequency_cm-1": 1100, "symmetry": "Bg", "relative_intensity": null, "raman_active": true, "kinetic_energy": "O 90%", "motion": "stretches P–O"}, {"frequency_cm-1": 1103, "symmetry": "Bu (⊥ b)", "relative_intensity": 48, "raman_active": false, "kinetic_energy": "O 90%", "motion": "stretches P–O"}, {"frequency_cm-1": 1202, "symmetry": "Au (∥ b)", "relative_intensity": 0, "raman_active": false, "kinetic_energy": "O 74%, P 26%", "motion": "stretches P–O"}, {"frequency_cm-1": 1207, "symmetry": "Ag", "relative_intensity": null, "raman_active": true, "kinetic_energy": "O 69%, P 31%", "motion": "stretches P–O"}, {"frequency_cm-1": 1241, "symmetry": "Bu (⊥ b)", "relative_intensity": 100, "raman_active": false, "kinetic_energy": "O 57%, P 43%", "motion": "stretches P–O"}, {"frequency_cm-1": 1248, "symmetry": "Ag", "relative_intensity": null, "raman_active": true, "kinetic_energy": "O 65%, P 35%", "motion": "stretches P–O"}, {"frequency_cm-1": 1258, "symmetry": "Bg", "relative_intensity": null, "raman_active": true, "kinetic_energy": "O 56%, P 44%", "motion": "stretches P–O"}, {"frequency_cm-1": 1331, "symmetry": "Au (∥ b)", "relative_intensity": 17, "raman_active": false, "kinetic_energy": "O 62%, P 38%", "motion": "stretches P–O"}]}, "ground_state": {"method": "r²SCAN+U", "program": "dft", "energy_above_hull_meV_per_atom": 20, "magnetic_order": "antiferromagnetic", "kind_of_order_is_decided_in_this_method": false}, "notes_on_the_results": {"notes": ["The Born charges, as means over directions and each element's atoms, are 3.82 for V, 3.95 for P and −1.67 for O. A line's dipole needn't follow from the mean Born charges, since their principal values run from −3.18 to −0.69 for O.", "The remaining notes are on the crystal's structure and ground state.", "The crystal lies 20 meV per atom above another structure of this formula, one from Alexandria in space group P-1.", "The magnetic order is undecided, since the lowest states are too close to rank with confidence.", "The gap depends on the order: in r²SCAN+U and on the same k-points, another state, with a net moment of 1.0 μB per formula unit, has a gap that is 0.15 eV narrower."]}, "run_times": {"this_property": ["r²SCAN+U finite-difference Γ-point phonons with their ground state (20 atoms, 81 k-points, spin-polarised): 27 min on 16 vCPUs (AMD EPYC).", "r²SCAN+U single point with Berry-phase polarisation, 31 runs (20 atoms, 7×7×7 k-mesh, spin-polarised): 2.6 to 5.2 min each on 16 vCPUs (AMD EPYC), summing to 2.2 h.", "HSE06 single point (20 atoms, 24 k-points, spin-polarised): 4.1 min on 16 vCPUs (AMD EPYC).", "HSE06 DFPT permittivity and Born charges with their ground state (20 atoms, 24 k-points, spin-polarised): 21 min on 32 vCPUs (AMD EPYC).", "Together these used 55 vCPU-hours."]}}